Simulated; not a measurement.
{"formula": "C34H44", "space_group": "P-1", "property": "effective masses", "method": {"name": "r²SCAN+rVV10 without spin–orbit coupling or phonons, as the bare bands' conductivity masses, averaged over each edge's carriers at 300 K", "program": "The DFT code and BoltzTraP2 26.3.1"}, "notes": ["A carrier's mass is the harmonic mean over directions.", "The distance to the next band is the least at one k-point, among the states within 0.1 eV of the edge.", "A density-of-states mass gives the effective density of states at 300 K, and can lie under the conductivity mass where a band isn't parabolic.", "Values are capped at 50 mₑ. A heavier mass is only rough, and the interpolation's noise can make it far too light.", "Coordinates of k are in the reciprocal axes of the conventional cell."], "caution": "The crystal's structure or ground state is in some doubt; see the notes after the results.", "structure": {"cell": {"a": 5.26, "b": 8.427, "c": 14.897, "alpha": 101.89, "beta": 98.93, "gamma": 97.43}, "sites": [["C", "2i", 0.013, 0.4945, 0.3681], ["C", "2i", 0.0164, 0.0244, 0.6744], ["C", "2i", 0.0805, 0.0118, 0.1777], ["C", "2i", 0.0817, 0.0643, 0.7749], ["C", "2i", 0.1151, 0.058, 0.5236], ["C", "2i", 0.1838, 0.5654, 0.3075], ["C", "2i", 0.1729, 0.0958, 0.6215], ["C", "2i", 0.2152, 0.0932, 0.3731], ["C", "2i", 0.2212, 0.6288, 0.6901], ["C", "2i", 0.2274, 0.6566, 0.9345], ["C", "2i", 0.2738, 0.1299, 0.4702], ["C", "2i", 0.3072, 0.128, 0.2244], ["C", "2i", 0.3231, 0.1871, 0.8223], ["C", "2i", 0.3325, 0.6733, 0.0376], ["C", "2i", 0.3777, 0.1706, 0.3196], ["C", "2i", 0.3865, 0.7043, 0.6297], ["C", "2i", 0.4128, 0.2052, 0.9265], ["H", "2i", 0.037, 0.9844, 0.102], ["H", "2i", 0.0474, 0.5673, 0.9094], ["H", "2i", 0.0534, 0.4059, 0.5862], ["H", "2i", 0.0822, 0.6408, 0.2672], ["H", "2i", 0.1274, 0.4335, 0.4145], ["H", "2i", 0.1524, 0.7255, 0.7367], ["H", "2i", 0.1877, 0.7126, 0.0792], ["H", "2i", 0.1865, 0.7741, 0.9204], ["H", "2i", 0.24, 0.4668, 0.2584], ["H", "2i", 0.264, 0.2464, 0.9658], ["H", "2i", 0.2615, 0.7609, 0.5837], ["H", "2i", 0.3621, 0.6428, 0.3497], ["H", "2i", 0.2962, 0.3084, 0.8096], ["H", "2i", 0.3472, 0.1831, 0.656], ["H", "2i", 0.3393, 0.5669, 0.7348], ["H", "2i", 0.3637, 0.553, 0.0501], ["H", "2i", 0.3693, 0.6162, 0.8921], ["H", "2i", 0.4263, 0.1836, 0.1821], ["H", "2i", 0.4478, 0.2163, 0.5068], ["H", "2i", 0.4418, 0.085, 0.9403], ["H", "2i", 0.4501, 0.6051, 0.5825], ["H", "2i", 0.4849, 0.1543, 0.7879]], "relaxed_in": "r²SCAN+rVV10", "starting_structure": "a measured one from the Crystallography Open Database"}, "values": {"electron_mass_mₑ": 6.4, "electron_masses_by_direction_mₑ": {"at 5° from a": 2.5, "at 2° from b": 18, "normal to the ab plane": "over 50"}, "electron_density_of_states_mass_mₑ": 5.3, "effective_density_of_conduction_states_at_300_K_per_cm3": 3.1e+20, "conduction_bottom_at": "zone-boundary point k = (0, 0, 0.5)", "distance_to_the_next_conduction_band_eV": 1.39, "hole_mass_mₑ": 18, "hole_masses_by_direction_mₑ": {"at 2° from a": 8.4, "at 7° from b": 28, "at 5° from the normal to the ab plane": "over 50"}, "hole_density_of_states_mass_mₑ": 7.4, "effective_density_of_valence_states_at_300_K_per_cm3": 5.1e+20, "valence_top_at": "zone-boundary point k = (0, 0, 0.5)", "distance_to_the_next_valence_band_eV": 0.94}, "ground_state": {"method": "r²SCAN+rVV10", "program": "dft", "energy_above_hull_meV_per_atom": 78, "magnetic_order": "none"}, "notes_on_the_results": {"notes": ["Electrons, whose edge lies at the zone-boundary point k = (0, 0, 0.5): 2.45 mₑ at 5° from a, 17.5 at 2° from b and 370 normal to the ab plane, with a harmonic mean of 6.41. Their density-of-states mass, with all bands and valleys, is 5.32 mₑ. At the edge's own wavevector, the next band lies 1.61 eV higher. Among the states within 0.1 eV of the edge, that vertical distance falls to about 1.39 eV.", "Holes, whose edge lies at the zone-boundary point k = (0, 0, 0.5): 8.44 mₑ at 2° from a, 27.9 at 7° from b and 110 at 5° from the normal to the ab plane, with a harmonic mean of 18.4. Their density-of-states mass, with all bands and valleys, is 7.41 mₑ. At the edge's own wavevector, the next band lies 1.18 eV lower. Among the states within 0.1 eV of the edge, that vertical distance falls to about 0.94 eV.", "The remaining notes are on the crystal's structure and ground state.", "Its volume ends 7% smaller than in the measured structure from which it began. The calculation leaves out thermal and zero-point expansion.", "In our tests on crystals of molecules, so narrow a gap in r²SCAN+rVV10 was typically 25 to 40% narrower than HSE06's, which may itself be too narrow."], "on_the_method": {"known_error": "We have no test on crystals of molecules or on bands as narrow as its electrons' and holes', whose masses depend strongly on the functional, and whose real carriers often hop as small polarons."}}, "run_times": {"this_property": ["r²SCAN+rVV10 single point with band energies, 4 runs (78 atoms, 20 k-points): from 26 s (bands at 58 k-points) to 76 s (bands at 320 k-points) on 16 vCPUs (Intel Xeon), summing to 3.4 min.", "BoltzTraP2, band interpolation and Boltzmann transport (78 atoms, 2 bands, 166 irreducible k-points): 2 s on 4 vCPUs (Intel Xeon).", "Together these used 54 vCPU-minutes."]}}